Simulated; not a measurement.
{"property": "adsorption energy", "adsorbate": "W(NtBu)2(NMe2)2", "adsorbate_name": "bis(tert-butylimido)bis(dimethylamido)tungsten", "adsorbate_formula": "C12H30N4W", "surface": "Mo(110), with half a layer of O in threefold hollows (2×1)", "series": ["Adsorption of compounds of W on Mo(110), with half a layer of O in threefold hollows (2×1), changing the ligands", "Adsorption of W(NtBu)2(NMe2)2 on metals with adsorbed O, changing the metal, with its usual cover of O", "Adsorption of W(NtBu)2(NMe2)2 on the metals, nitrides and oxides that meet in selective deposition, changing the surface"], "definition": "The energy of the slab with one adsorbate, less those of the relaxed clean slab and the free adsorbate, so that a negative one means binding. It has no zero-point, thermal or spin–orbit term.", "method": "Plane-wave PAW DFT, with a dipole correction and Gaussian smearing of 0.2 eV, extrapolated to none. r²SCAN+rVV10 relaxed the slabs at a cutoff of 570 eV with a shifted 2×2 mesh, and their energies are single points with a shifted 3×3 mesh. rev-vdW-DF2 and vdW-DF2 each relaxed the lowest structure and its references again, with no search of its own (so a looser form may be lower in it) and with the slab scaled to its own lattice, at 510 eV (570 for vdW-DF2). The free adsorbate is in a box, at Γ with 0.01 eV of smearing, relaxed from a conformer that the learned potential OrbMol chose. The DFT code's cutoffs are the middle of a smooth edge, and its single points have its search for lower electronic states. The slab's runs have no spin, and that with the adsorbate was tested for a magnetic state.", "slab": "The slab was cut from the bulk crystal, with 4 atomic layers. The lowest 2 are held at the bulk's places. Its pattern was then repeated in a wider cell. Its cell has 104 Mo and 13 O, and one adsorbate on one side, which is 0.55 per nm².", "search": "The learned potential PET-MAD with D3 and another learned potential proposed poses from 240 starts and 48 further moves. DFT took a few steps in 10 trials, and went on to relax 2. The search was for the whole molecule, and didn't look for its reactions, whose products may lie much lower. Starts were put in contact, so a barrier may lie between the gas and a structure here.", "known_errors": "This sort of face wasn't checked against measurements. On others r²SCAN+rVV10 mostly bound small adsorbates too strongly, with mean errors of 23% for atoms, radicals and CO on bare metals, 31% for other molecules there and 41% on bare conducting compounds. Against the RPA on its own structures, on Cu, Ru, Mo and TiN, r²SCAN+rVV10 bound molecules more strongly by 0.42 eV on average (44%, in 38 cases), and atoms and radicals by 0.45 eV (12%, in 17). rev-vdW-DF2 did so by 21% and 13%. In 70 random cases, two searches that were at least as thorough as this one differed by over 0.05 eV in five (by up to 1.2 eV, or about 50%), and in a sixth only one of them found a minimum with the molecule whole. So a lower structure is missed in a few per cent or more. In 25 cases, 1.3 to 2 times the area moved the energy by 0.02 eV on average (1%), and 0.19 at most. On ten metallic faces two more held layers moved CO's and O's energies by 0.06 eV on average (2%), and by 0.13 at most.", "notes": ["The pattern of O is borrowed from W(110)."], "adsorption_energy_eV": {"r²SCAN+rVV10": -2.45, "rev-vdW-DF2": -1.94, "vdW-DF2": -1.31}, "agreement": "The 3 functionals agree on the sign. They span 1.14 eV, or 47% of r²SCAN+rVV10's value.", "log10_of_the_desorption_rate_per_s": {"about": "Only an estimate, which takes the binding energy for the barrier. Its prefactor of 1e16 per second is assumed, and could be off by two or three powers of ten. Each 0.1 eV of error in the energy is about another, and r²SCAN+rVV10 mostly binds too strongly, so the true rate is probably higher, and may lie outside the range. A reaction may come first.", "150 °C": {"r²SCAN+rVV10": -13, "range_over_the_functionals": [-13, 0]}, "300 °C": {"r²SCAN+rVV10": -6, "range_over_the_functionals": [-6, 4]}}, "in_r²SCAN+rVV10": {"geometry": {"about": "A bond here is a distance within 0.4 Å of the sum of two covalent radii, or 0.3 Å with H.", "binding": "Its W is bonded to 2 O of the surface; 2 of its N are each bonded to 1 Mo of the surface.", "bonds_to_the_surface": {"adsorbate W (which had bonds to 4 N) to surface O (which had bonds to 3 Mo)": {"ang": [2.23, 2.43], "bond_index_ICOBI": [0.25, 0.17]}, "adsorbate N (which had bonds to 2 C and 1 W) to surface Mo (which had 1 O among its neighbours)": {"ang": [2.35], "bond_index_ICOBI": [0.37]}, "adsorbate N (which had bonds to 2 C and 1 W) to surface Mo (which had 2 O among its neighbours)": {"ang": [2.46], "bond_index_ICOBI": [0.3]}}, "height_of_its_lowest_N_over_the_outermost_O_ang": 1.27, "its_most_changed_bonds_free_and_adsorbed_ang": {"W–N": [[1.965, 2.156], [1.965, 2.148], [1.766, 1.752], [1.766, 1.755]], "C–N": [[1.45, 1.484], [1.45, 1.478], [1.45, 1.477], [1.451, 1.476]]}, "largest_move_in_the_slab_but_for_H_ang": {"Mo": 0.25}, "shortest_distance_to_its_periodic_images_ang": 6.55}, "parts_of_the_energy_eV": {"straining_the_slab": 0.51, "straining_the_adsorbate": 1.88, "joining_the_two_in_those_shapes": -4.84}, "rVV10's_term_within_the_whole_eV": -1.39, "bader_charges_e": {"net_on_the_adsorbate's_atoms": 0.27, "at_its_closest_bonds_before_and_after": {"surface Mo (which had 1 O among its neighbours)": [0.38, 0.54], "adsorbate W (which had bonds to 4 N)": [2.5, 2.55], "surface O (which had bonds to 3 Mo)": [-1.09, -1.2], "adsorbate N (which had bonds to 2 C and 1 W)": [-1.22, -1.18]}}, "dipole_of_the_free_adsorbate_debye": 0.48, "work_function_clean_and_covered_eV": [5.18, 4.05], "d_band_centre_of_the_clean_site_from_the_fermi_level_eV": {"Mo": -0.36}, "structure": {"about": "In Å, from the slab's nearest atom, with z along the outward normal.", "cell_ang": [[13.704, 0.0, 0.0], [-5.41, 13.261, 0.0], [0.0, 0.0, 32.0]], "adsorbate": ["W -2.21 -4.70 2.00", "C -3.37 -2.79 5.18", "C -4.24 -3.33 4.03", "C -5.04 -2.19 3.39", "C -5.20 -4.39 4.58", "N -3.40 -3.94 3.03", "H -2.67 -2.04 4.82", "H -2.80 -3.60 5.64", "H -4.00 -2.33 5.94", "H -5.61 -2.56 2.53", "H -5.74 -1.77 4.12", "H -4.39 -1.39 3.05", "H -4.65 -5.24 4.99", "H -5.88 -4.74 3.80", "H -5.81 -3.95 5.38", "C -1.42 -6.51 5.22", "C -0.38 -6.04 4.19", "C 0.51 -4.97 4.83", "C 0.49 -7.22 3.73", "N -1.04 -5.48 3.05", "H -2.05 -5.68 5.53", "H -2.05 -7.29 4.81", "H -0.91 -6.92 6.10", "H 1.28 -4.64 4.13", "H -0.09 -4.10 5.12", "H 0.99 -5.37 5.72", "H -0.12 -8.02 3.33", "H 1.07 -7.62 4.57", "H 1.19 -6.89 2.95", "C -2.60 -7.69 1.73", "N -3.26 -6.44 1.30", "C -4.64 -6.49 1.83", "H -1.57 -7.72 1.35", "H -2.54 -7.73 2.82", "H -3.15 -8.57 1.39", "H -5.18 -5.58 1.57", "H -4.62 -6.57 2.92", "H -5.19 -7.36 1.45", "C -1.75 -1.73 1.81", "N -1.09 -2.97 1.35", "C 0.27 -2.96 1.93", "H -2.77 -1.67 1.42", "H -1.19 -0.85 1.51", "H -1.82 -1.73 2.90", "H 0.81 -3.87 1.68", "H 0.21 -2.89 3.03", "H 0.83 -2.09 1.58"], "nearest_atoms_of_the_slab": ["O 0.00 0.00 0.00", "O -4.73 -9.27 0.02", "O -1.12 -5.26 0.13", "Mo -0.86 -3.42 -0.94", "O -2.20 -10.30 0.02", "O -3.59 -4.08 0.09", "Mo -2.79 -5.72 -0.99", "O 2.49 -1.07 0.02", "O -6.15 -3.11 0.04", "O -7.24 -8.20 0.03", "Mo -1.67 -0.46 -1.12", "Mo -1.85 -8.68 -1.18", "O -2.56 0.99 0.02", "Mo -4.43 -7.64 -1.16", "Mo 0.84 -1.50 -1.11", "Mo -3.32 -2.49 -1.18", "Mo -5.26 -4.57 -1.09", "O 1.40 -6.18 0.02", "Mo -0.23 -6.62 -1.12", "Mo 1.73 -4.55 -1.17", "Mo -6.92 -6.58 -1.16", "Mo -3.85 -10.72 -1.11", "Mo -4.21 0.53 -1.10", "Mo -6.39 -9.68 -1.10", "Mo 3.36 -2.54 -1.10", "Mo -5.84 -1.50 -1.15", "Mo 0.65 -9.66 -1.16"]}}, "as_the_other_functionals_relaxed_it": {"rev-vdW-DF2": {"lattice_longer_by_percent": 0.1, "bond_from_its_W_to_O_ang": 2.25}, "vdW-DF2": {"lattice_longer_by_percent": 2.7, "binding": "Its W is bonded to 2 O of the surface; 1 of its N is bonded to 1 Mo of the surface.", "bond_from_its_W_to_O_ang": 2.31}}, "orbital_levels_from_the_vacuum_eV": {"about": "An empty level within 1.2 eV of the vacuum is left out.", "r²SCAN+rVV10": {"free_adsorbate": {"highest_filled": -4.67}}}, "runs_below": "They are those on the slab with its adsorbate, and any that ran out of memory. The references' had like inputs, and are left out with their warnings. The first steps were stopped after six on purpose, which the DFT code can call a failure.", "run_times": ["relaxations with a learned potential, and not DFT (164 atoms): 40 s on one shared H100.", "search for poses with the learned potential PET-MAD-S 1.6.0 and D3 (164 atoms): 3,043 s on 16 vCPUs (AMD EPYC).", "r²SCAN+rVV10 first steps from several poses in the DFT code, 3 runs (164 atoms): 827 to 5,984 s each on 16 vCPUs (AMD EPYC, Intel Xeon).", "r²SCAN+rVV10 relaxation, 2 runs (164 atoms): 639 to 3,386 s each on 16 vCPUs (AMD EPYC, Intel Xeon).", "r²SCAN+rVV10 single point (164 atoms): 1,970 s on 60 vCPUs (Intel Xeon).", "rev-vdW-DF2 relaxation (164 atoms): 1,246 s on 16 vCPUs (AMD EPYC).", "rev-vdW-DF2 single point (164 atoms): 137 s on 32 vCPUs (AMD EPYC).", "vdW-DF2 relaxation (164 atoms): 2,174 s on 16 vCPUs (Intel Xeon).", "vdW-DF2 single point (164 atoms): 338 s on 32 vCPUs (Intel Xeon)."]}